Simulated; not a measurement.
{"formula": "K3Ag2PdCl9", "space_group": "P-3m1", "property": "Bader charges", "method": {"name": "r²SCAN+rVV10, with Bader's analysis of the density", "program": "our DFT code", "known_error": "In our tests on over 100 crystals, our DFT code's and VASP's mean charges of an element differed by 0.01 e in the median, and by about 0.3 e at most, in perchlorates, where our DFT code's match a calculation with all the electrons."}, "notes": ["Sites are numbered by element in the order of the structure's list, and are given only where an element's atoms differ by 0.05 e or more.", "A Bader charge is not an oxidation state: in a salt it's usually smaller, and in an alloy it also counts how the atoms share the space.", "Our own script averages the atoms' charges, and gives any maximum of the density on a bond between two like atoms of a non-metal or metalloid to those atoms.", "Electrons between the atoms, as in an electride, count as an atom's unless the density has a maximum there.", "The remaining notes are on the crystal's structure and ground state.", "r²SCAN+rVV10 puts Cu's and Ag's filled d levels too high, so such a compound's gap is typically 1 to 2 eV too narrow, and can close."], "structure": {"cell": {"a": 7.079, "c": 8.606}, "sites": [["K", "1a", 0, 0, 0], ["K", "2d", "1/3", "2/3", 0.3106], ["Ag", "2d", "1/3", "2/3", 0.8258], ["Pd", "1b", 0, 0, 0.5], ["Cl", "3e", 0.5, 0, 0], ["Cl", "6i", 0.1598, 0.8402, 0.659]], "relaxed_in": "r²SCAN+rVV10", "starting_structure": "a calculated one from the Alexandria database"}, "values": {"mean_charges_e": {"K": 0.9, "Ag": 0.77, "Pd": 0.89, "Cl": -0.57}, "charges_of_unlike_sites_e": {"Cl1": -0.64, "Cl2": -0.54}, "mean_basin_volumes_Å3": {"K": 22.7, "Ag": 15.9, "Pd": 13.6, "Cl": 28.9}}, "ground_state": {"method": "r²SCAN+rVV10", "program": "our DFT code", "energy_above_hull_meV_per_atom": 6, "magnetic_order": "none"}, "run_times": {"this_property": ["Our DFT code, r²SCAN+rVV10 single point with Bader charges (15 atoms, 288 k-points): 7 s on 16 vCPUs (AMD EPYC)."]}}